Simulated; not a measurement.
{"formula": "Lu2Hf2O7", "space_group": "C2/m", "property": "effective masses", "method": {"name": "r²SCAN without spin–orbit coupling or phonons, as the bare bands' conductivity masses, averaged over each edge's carriers at 300 K", "program": "The DFT code and BoltzTraP2 26.3.1", "known_error": "In our tests against HSE06 with spin–orbit coupling, r²SCAN's mean masses were 8% off for the electrons of 12 semiconductors and 13% off for the holes of nine, which were mostly too light."}, "notes": ["A carrier's mass is the harmonic mean over directions.", "The distance to the next band is the least at one k-point, among the states within 0.1 eV of the edge.", "r²SCAN puts lutetium's filled 4f level too high, so it may form the valence top here or mix into it, where a real crystal's doesn't.", "Coordinates of k are in the reciprocal axes of the conventional cell.", "The remaining notes are on the crystal's structure and ground state.", "The gap in r²SCAN is typically 20 to 30% too narrow, by our tests.", "With spin–orbit coupling a gap in r²SCAN is usually too narrow, so it needn't be nearer the real one than the gap without."], "caution": "The crystal's structure or ground state is in some doubt; see the notes after the results.", "structure": {"cell": {"a": 6.805, "b": 9.298, "c": 5.509, "beta": 100.06}, "sites": [["Lu", "4g", 0, 0.31, 0], ["Hf", "4i", 0.2572, 0, 0.3985], ["O", "2c", 0, 0, 0.5], ["O", "4i", 0.4415, 0, 0.733], ["O", "8j", 0.2315, 0.1759, 0.1989]], "relaxed_in": "r²SCAN", "starting_structure": "a calculated one from the Alexandria database"}, "values": {"electron_mass_mₑ": 0.47, "electron_masses_by_direction_mₑ": {"at 15° from the normal to the ab plane": 0.45, "along b": 0.49, "at 15° from a": 0.49}, "electron_density_of_states_mass_mₑ": 0.47, "effective_density_of_conduction_states_at_300_K_per_cm3": 8.1e+18, "conduction_bottom_at": "Γ", "distance_to_the_next_conduction_band_eV": 1.19, "hole_mass_mₑ": 2.2, "hole_masses_by_direction_mₑ": {"at 36° from a": 1.1, "at 36° from the normal to the ab plane": 3.3, "along b": 5.4}, "hole_density_of_states_mass_mₑ": 2.5, "effective_density_of_valence_states_at_300_K_per_cm3": 1e+20, "valence_top_at": "zone-boundary point k = (0, 1, 0.5)", "distance_to_the_next_valence_band_eV": 0.33}, "ground_state": {"method": "r²SCAN", "program": "dft", "energy_above_hull_meV_per_atom": 129, "magnetic_order": "none"}, "notes_on_the_results": {"notes": ["The remaining notes are on the crystal's structure and ground state.", "Another structure of this formula, one built by analogy in space group Fd-3m, lies 42 meV per atom below the crystal."]}, "run_times": {"this_property": ["r²SCAN single point with band energies (11 atoms, 60 k-points, bands at 97 k-points): 18 s on 4 vCPUs (Intel Xeon).", "r²SCAN single point with band energies, 4 runs (11 atoms, 60 k-points): from 11 s (bands at 222 k-points) to 12 s (bands at 320 k-points) on 16 vCPUs (AMD EPYC), summing to 46 s.", "BoltzTraP2, band interpolation and Boltzmann transport (11 atoms, 6 bands, 577 irreducible k-points): 8 s on 4 vCPUs (Intel Xeon).", "Together these used 14 vCPU-minutes."]}}